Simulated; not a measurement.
{"formula": "Mn4ZnSnC2", "space_group": "P-6m2", "property": "magnetic ground state among collinear orders", "method": {"name": "r²SCAN", "program": "dft", "known_error": "On metals of V to Ni other than oxides and halides in our tests, it told rightly whether a magnet has a net moment or is an antiferromagnet in 82 of 96, made strong magnets' net moments 14% too large on average, and gave moments to 13 of 22 that have no magnetic order. Its competing phases and elements may have used any of our builds. Put on one zero, their energies agreed within 0.13 meV per atom in nine of ten, but about one magnetic run in fifty ended in another state."}, "notes": ["The moments are spins alone, and a site's is that within a sphere whose radius is about 0.4 of its atom's shortest bond.", "A label such as Mn1 counts that element's sites, in the structure's order.", "The values with spin–orbit coupling rest on a further run, with no atom moved and the spins started along c. All the others leave it out.", "r²SCAN puts grey tin, the reference for Sn, about 0.1 eV per atom too far below white tin, the metal (against the real difference in Mehl et al., arXiv:2010.07168). So a metal's formation energy can be about 0.1 eV too high for each Sn atom, as our fit to measured intermetallics also finds, with a wide scatter. That changes its energy above the hull only where elemental Sn is a competing phase.", "Plain r²SCAN's moments in the antiferromagnetic metals that we tested were about right where the measured ones are large, but 1 to 2 μB too high where those are about 2 μB or less. Plain r²SCAN also gives moments, small or large, to many metals that have no magnetic order."], "caution": "Some of these results are doubtful; see the notes after them.", "values": {"magnetic_order": "antiferromagnetic", "kind_of_order_is_decided_in_this_method": true, "net_moment_μB_per_formula_unit": 0.0, "site_moments_μB": {"Mn1": [2.65, -2.65], "Mn2": [2.58, -2.58], "C": [0.31, -0.31]}, "with_spin_orbit": {"sizes_of_spin_moments_μB": {"Mn": 2.61, "C": 0.31}}, "without_it_on_the_same_k_points": {"sizes_of_spin_moments_μB": {"Mn": 2.61, "C": 0.31}}, "list_of_orders": [{"order": "the ground state's order (spins opposed in none of the Mn1–Mn2 pairs at 2.69 Å, all of the Mn2–Mn2 pairs at 4.16 Å and none of the Mn1–Mn1 pairs at 4.67 Å)", "energy_meV_per_magnetic_atom": -13.0}, {"order": "parallel spins", "energy_meV_per_magnetic_atom": 0}, {"order": "spins opposed in none of the Mn1–Mn2 pairs at 2.69 Å, all of the Mn2–Mn2 pairs at 4.16 Å and all of the Mn1–Mn1 pairs at 4.67 Å", "energy_meV_per_magnetic_atom": 16.7}, {"order": "spins opposed in all of the Mn1–Mn2 pairs at 2.69 Å, none of the Mn2–Mn2 pairs at 4.16 Å and all of the Mn1–Mn1 pairs at 4.67 Å", "energy_meV_per_magnetic_atom": 82}]}, "structure": {"cell": {"a": 2.983, "c": 12.966}, "sites": [["Mn", "2g", 0, 0, 0.32], ["Mn", "2h", "1/3", "2/3", 0.1611], ["Zn", "1a", 0, 0, 0], ["Sn", "1d", "1/3", "2/3", 0.5], ["C", "2i", "2/3", "1/3", 0.2387]], "relaxed_in": "r²SCAN", "starting_structure": "a calculated one from the Open Quantum Materials Database"}, "ground_state": {"method": "r²SCAN", "program": "dft", "energy_above_hull_meV_per_atom": 102}, "notes_on_the_results": {"notes": ["By their coarse meshes of k-points, the list's energies can be several meV off.", "Spins are parallel out to 4.01 Å, and opposed in all of the Mn2–Mn2 pairs at 4.18 Å and in none of the Mn1–Mn1 pairs at 4.67 Å.", "This is the lowest state found from 24 collinear starts. The list's distances and energies, per Mn, are from rougher runs with fewer k-points, on the structure relaxed from parallel spins. With the two compared states relaxed and with the full k-points, this state lies 11.4 meV per Mn below parallel spins. The list leaves out further states, from +34 up."]}}